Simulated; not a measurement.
{"formula": "Ca2InBi3", "space_group": "C2/c", "property": "optical response and colour of a metal", "method": {"name": "r²SCAN+rVV10", "program": "dft", "known_error": "In our tests on 21 metals, its reflectance near 633 nm missed the measured one by 4 percentage points in the median, but by 19 to 28 in copper, TiN and AuAl₂, and in an earlier test by 38 in VN."}, "notes": ["The spectrum is that of independent particles, without local fields or spin–orbit coupling. The free electrons' damping isn't calculated, but taken as 0.1 eV. The transitions between bands are smeared by 0.1 eV, and their lifetimes, which would smooth peaks and dips, are left out.", "A reflectance is a flat surface's at normal incidence, and the colour is that of its mirror reflection in daylight. They and ε are means over polarisations. The film is free-standing and has that mean ε, and the sunlight is AM1.5G. The sphere is far smaller than the wavelength, and a value for a range is a mean over photon energy. The dip is the lowest clear local minimum from 390 to 750 nm, and its place is only rough.", "The lowest plasmon is taken as the first energy at which ε₁ rises through zero with an ε₂ under 2, or under 5 if that zero is sharp. The strongest peak of energy loss can lie far higher. Over 8 eV ε₁ often grazes zero, so the plasmon can be many eV wide, and another zero could have counted. Its energy hasn't been tested against measurement."], "structure": {"cell": {"a": 17.32, "b": 6.447, "c": 6.54, "beta": 99.84}, "sites": [["Ca", "8f", 0.158, 0.1374, 0.0681], ["In", "4e", 0, 0.4859, 0.25], ["Bi", "4e", 0, 0.9908, 0.25], ["Bi", "8f", 0.1804, 0.3695, 0.5783]], "relaxed_in": "r²SCAN+rVV10", "starting_structure": "a calculated one from the Alexandria database"}, "values": {"unscreened_plasma_energy_of_free_electrons_eV": 3.6, "least_unscreened_plasma_energy_over_polarisations_eV": 2.41, "polarisation_of_plasmon_and_onset": "in the direction in which the crystal conducts best", "lowest_plasmon_eV": 12.84, "interband_onset_eV": null, "reflectance_percent": {"450 nm": 51, "550 nm": 55, "633 nm": 62, "650 nm": 63}, "permittivity_at_633_nm": {"ε1": -7.9, "ε2": 16}, "dip_in_reflectance": {"wavelength_nm": 400, "reflectance_percent": 50}, "interband_ε2": {"0.5 eV": 79, "0.75 eV": 50, "1 eV": 36, "1.25 eV": 30, "1.5 eV": 26, "2 eV": 15, "3 eV": 12, "5 eV": 5.0}, "plasmonic_quality_−ε1/ε2_at_633_nm": 0.5, "colour_CIELAB": {"L*": 79, "a*": 4, "b*": 5, "C*": 6}, "sunlight_absorbed_by_an_opaque_piece_percent": 37, "daylight_through_a_10_nm_film_percent": 31, "width_of_hyperbolic_range_eV": 0.0, "absorption_of_a_small_sphere_in_water_um2_per_um3": {"400 to 700 nm": 19, "700 to 1350 nm": 4.4}, "mean_interband_ε2_from_800_to_2500_nm": 41}, "ground_state": {"method": "r²SCAN+rVV10", "program": "dft", "energy_above_hull_meV_per_atom": 116, "magnetic_order": "none"}, "notes_on_the_results": {"notes": ["The free electrons' plasma energy is 3.60 eV (4.5 at 7° from c, 3.6 along b and 2.4 nearly perpendicular to the bc plane). The plasmon is given for light polarised in the direction in which the crystal conducts best. With the transitions between bands, the lowest plasmon lies at 12.84 eV, where that polarisation's ε₁ rises through zero and ε₂, with the free electrons' part, is 0.47.", "For light polarised in the direction in which the crystal conducts best, the ε₂ of the transitions between bands is already over 1 at 0.3 eV, the lowest energy that is looked at, so no onset is given. A clear window, in which it stays under 1 just above the plasmon, is looked for only where the plasmon lies under 5 eV.", "At 633 nm, depending on the polarisation, the reflectance runs from 57 to 65%, a contrast of 8 points.", "The absorption of a small sphere of it in water has no strong, clear peak between 0.5 and 5 eV, but rises to 107 μm² per μm³ by 5 eV. The sphere's plasmon needs ε₁ near −3.5 and a small ε₂.", "From 0.49 eV to 1.59 eV, ε₁ is negative for one polarisation and positive for another, and that is the widest of several such stretches. But to count as hyperbolic it has to be larger in size than ε₂ in both, and no such range is 0.05 eV wide. Within that stretch it comes nearest at 1.40 eV, where ε is −22 + 26i at 18° from c and 7.8 + 29i at 28° from a."]}, "run_times": {"this_property": ["r²SCAN+rVV10 single point with independent-particle optics (12 atoms, 192 k-points, 196 bands, k·p interpolation between the k-points): 2.4 min on 16 vCPUs (Intel Xeon)."]}}